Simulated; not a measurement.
{"formula": "Ag5Zn6", "space_group": "Immm", "property": "Bader charges", "method": {"name": "r²SCAN, with Bader's analysis of the density", "program": "our DFT code", "known_error": "In our tests on over 100 crystals, our DFT code's and VASP's mean charges of an element differed by 0.01 e in the median, and by about 0.3 e at most, in perchlorates, where our DFT code's match a calculation with all the electrons."}, "notes": ["Sites are numbered by element in the order of the structure's list, and are given only where an element's atoms differ by 0.05 e or more.", "A Bader charge is not an oxidation state: in a salt it's usually smaller, and in an alloy it also counts how the atoms share the space.", "Our own script averages the atoms' charges, and gives any maximum of the density on a bond between two like atoms of a non-metal or metalloid to those atoms.", "Electrons between the atoms, as in an electride, count as an atom's unless the density has a maximum there."], "structure": {"cell": {"a": 4.327, "b": 6.602, "c": 12.288}, "sites": [["Ag", "2a", 0, 0, 0], ["Ag", "4i", 0, 0, 0.3099], ["Ag", "4j", 0.5, 0, 0.1576], ["Zn", "4h", 0, 0.2047, 0.5], ["Zn", "8l", 0, 0.289, 0.1441]], "relaxed_in": "r²SCAN", "starting_structure": "a calculated one from the Alexandria database"}, "values": {"mean_charges_e": {"Ag": -0.28, "Zn": 0.24}, "charges_of_unlike_sites_e": {"Ag1": -0.33, "Ag2": -0.37, "Ag3": -0.17, "Zn1": 0.2, "Zn2": 0.26}, "mean_basin_volumes_Å3": {"Ag": 17.9, "Zn": 14.3}}, "ground_state": {"method": "r²SCAN", "program": "our DFT code", "energy_above_hull_meV_per_atom": 49, "magnetic_order": "none"}, "notes_on_the_results": {"notes": ["The remaining notes are on the crystal's structure and ground state.", "The crystal's relaxation began in space group C2/m with 11 atoms in the primitive cell, and ended within 0.03 Å of the higher symmetry of space group Immm."]}, "run_times": {"this_property": ["Our DFT code, r²SCAN single point with Bader charges (11 atoms, 480 k-points): 18 s on 16 vCPUs (AMD EPYC)."]}}